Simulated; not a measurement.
{"formula": "GaAlP2", "space_group": "R3m", "property": "point defect", "of": {"defect": "O on P's site", "site": ["P", "3a", 0, 0, 0.125]}, "method": {"name": "HSE06 supercell at one k-point, with the atoms held where r²SCAN left them after a search in PBEsol, and corrected for its size", "program": "VASP 6.6.1, with our DFT code for the band gap and the permittivities, and pydefect 0.10.1 for the correction", "known_error": "Twenty donors' levels were 0.13 eV from measured ones on average, but the eight deeper than 0.1 eV were 0.3 off and the worst 1.2."}, "notes": ["Only the nearest neighbours are listed, so longer bonds may be left out.", "The remaining notes are on the crystal's structure and ground state.", "The gap in r²SCAN is typically 20 to 30% too narrow, by our tests."], "caution": "Some of these results are doubtful; see the notes after them.", "values": {"host_band_gap_eV": 2.26, "stable_charges": [1, 0, -1], "transition_levels": [{"charges": "+1/0", "above_valence_band_eV": 1.58, "below_conduction_band_eV": 0.68}, {"charges": "0/-1", "above_valence_band_eV": 1.66, "below_conduction_band_eV": 0.6}]}, "structure": {"cell": {"a": 3.866, "c": 18.936}, "sites": [["Ga", "3a", 0, 0, 0], ["Al", "3a", 0, 0, 0.4997], ["P", "3a", 0, 0, 0.125], ["P", "3a", 0, 0, 0.6249]], "relaxed_in": "r²SCAN", "starting_structure": "a guess, made by putting other elements into another crystal's structure, and relaxing or resizing it with learned potentials"}, "ground_state": {"method": "r²SCAN", "program": "our DFT code", "energy_above_hull_meV_per_atom": 3, "magnetic_order": "none"}, "notes_on_the_results": {"notes": ["Charges from +1 to −1 were calculated, in a supercell of 48 atoms whose images lie 10.2 Å apart. There, at one mean-value k-point, away from Γ, VASP relaxed ten defect structures with PBEsol, and then, with r²SCAN, the best at each charge that the defect held. A relaxation stops, often at its first step in the second functional, once it is predicted to gain under 4 meV more in the first or 8 meV in the second, and that gain is counted. One that runs out of steps may have up to 50 meV left. The size correction (after Kumagai and Oba) uses a static permittivity of 10.4 to 10.5 by axis. Of two sites it is on the one that is lowest at a charge of +1, by 0.79 eV in PBEsol. Its other charges were started only there, and on another site its levels may differ.", "VASP then ran HSE06 on four of the defect's structures and on the perfect cell, with the atoms held. Those are the states that were stable in r²SCAN or might become so, and the hybrid hasn't tested any other charge. The valence-band top is the perfect cell's highest level, moved by r²SCAN's step from its k-point to the true top, and the gap of 2.3 eV is HSE06's by our DFT code.", "As the Fermi level rises through the gap, the defect's charge goes from +1 to 0, then −1. (+1/0) lies 1.58 eV above the valence-band top and 0.68 eV below the conduction-band bottom. (0/−1) lies 1.66 eV above the valence-band top and 0.60 eV below the conduction-band bottom.", "Counting from the valence-band top, the study from r²SCAN's energies, in the same gap, has (+1/0) at 1.39 eV; (0/−1) unsettled at 1.79 eV. That study's energy at a charge of 0 isn't plain r²SCAN's, whose self-interaction tends to spread a carrier. The trapped electron's energy is taken from its orbital, as calculated in the same structure without that carrier. Not all of that study's levels are settled.", "At a charge of +1, it has 3 Al at 1.93 Å, where P had 1 Ga at 2.37 Å and 3 Al at 2.37 Å (of which 1 Ga is now 3.36 Å away), and lies 0.5 Å off the site. At a charge of 0, with one unpaired electron and 54% of the atoms' spin on one Ga, it has 3 Al at 1.91 Å, where P had 1 Ga at 2.37 Å and 3 Al at 2.37 Å (of which 1 Ga is now 3.10 Å away), and lies 0.6 Å off the site. At a charge of −1, it has 3 Al at 1.85 to 1.99 Å, where P had 1 Ga at 2.37 Å and 3 Al at 2.37 Å (of which 1 Ga is now 2.96 Å away), and lies 0.8 Å off the site.", "With self-interaction taken out, the study in r²SCAN traps an electron 0.87 eV from the conduction-band bottom, at a charge of 0. Methods can differ by half an eV or more on such a carrier, even on one structure.", "The charge 0 is stable by only 0.04 eV, which is within this method's error, so it may not be stable at all."]}, "run_times": {"this_property": ["Our DFT code, r²SCAN single point (4 atoms, 108 k-points): 4 s on 4 vCPUs (AMD EPYC).", "Our DFT code, HSE06 single point with band energies (4 atoms, 108 k-points, bands at 1 k-point): 13 s on 16 vCPUs (AMD EPYC).", "Our DFT code, r²SCAN single point with band energies (4 atoms, 256 k-points, bands at 4 k-points): 3 s on 4 vCPUs (AMD EPYC).", "Our DFT code, r²SCAN DFPT Γ-point phonons, permittivity and Born charges with their ground state (4 atoms, 196 k-points, further k-points of its own for the field's response): 23 s on 4 vCPUs (AMD EPYC).", "pydefect, finite-size charge corrections, 14 runs: 1 to 3 s each on 4 vCPUs, summing to 28 s.", "Its runs, timed or not, include those on the perfect crystal, and the semilocal search for the defect's structures."]}}